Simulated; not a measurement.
{"formula": "AgInMo2O8", "space_group": "P-3m1", "property": "dielectric response", "method": {"name": "r²SCAN perturbation theory, at 0 K", "program": "dft"}, "notes": ["The indices and the reflectance, at normal incidence, hold well below the gap and above the vibrations, and the polarisability is by Clausius and Mossotti's relation. A single permittivity is a mean over directions, and the single index and the reflectance follow from the mean electronic permittivity. The principal indices are listed lowest first, and the birefringence is their spread.", "Tensors have x along a and y in the plane of a and b, and a Born tensor is that of the atom at its site's listed position, with a row for each direction of the field. An element's sites are numbered in the structure's order.", "The listed frequencies are harmonic, at Γ and transverse, with each degenerate set given once, and a negative one is imaginary. Stability away from Γ wasn't calculated.", "The remaining notes are on the crystal's structure and ground state.", "r²SCAN puts Cu's and Ag's filled d levels too high, so such a compound's gap is typically 0.8 to 1.5 eV too narrow, and can close."], "caution": "The crystal's structure or ground state is in some doubt; see the notes after the results.", "structure": {"cell": {"a": 5.83, "c": 6.509}, "sites": [["Ag", "1a", 0, 0, 0], ["In", "1b", 0, 0, 0.5], ["Mo", "2d", "1/3", "2/3", 0.21], ["O", "2d", "1/3", "2/3", 0.9472], ["O", "6i", 0.1653, 0.8347, 0.2959]], "relaxed_in": "r²SCAN", "starting_structure": "a calculated one from the Alexandria database"}, "values": {"static_permittivity": null, "electronic_permittivity": 3.49, "ionic_permittivity": null, "refractive_index": 1.87, "principal_refractive_indices": [1.782, 1.91, 1.91], "birefringence": 0.128, "reflectance_below_the_gap": 0.092, "electronic_polarisability_Å3_per_formula_unit": 20.8, "static_permittivity_tensor": null, "electronic_permittivity_tensor": [[3.65, 0, 0], [0, 3.65, 0], [0, 0, 3.18]], "born_charges_e": [{"site": "Ag", "mean": 1.42, "tensor": [[1.52, 0, 0], [0, 1.52, 0], [0, 0, 1.2]]}, {"site": "In", "mean": 4.55, "tensor": [[4.56, 0, 0], [0, 4.56, 0], [0, 0, 4.51]]}, {"site": "Mo", "mean": 4.03, "tensor": [[4.49, 0, 0], [0, 4.49, 0], [0, 0, 3.11]]}, {"site": "O1", "mean": -1.11, "tensor": [[-0.64, 0, 0], [0, -0.64, 0], [0, 0, -2.04]]}, {"site": "O2", "mean": -1.97, "tensor": [[-3.04, 1.28, 0.88], [1.28, -1.56, -0.51], [0.7, -0.4, -1.31]]}], "infrared_active_frequencies_cm-1": [54, 108, 119, 192, 227, 295, 323, 342, 815, 904, 977], "permittivity_that_each_adds": null, "other_optical_frequencies_cm-1": [-49, 78, 118, 135, 159, 308, 341, 347, 767, 941, 972], "highest_polar_longitudinal_frequency_cm-1": 984}, "ground_state": {"method": "r²SCAN", "program": "dft", "energy_above_hull_meV_per_atom": 27, "magnetic_order": "none"}, "notes_on_the_results": {"notes": ["The static permittivity is too unsure to count as a result. A vibration at Γ is imaginary, at 49i cm⁻¹, so in r²SCAN the crystal would distort, unless zero-point motion or heat holds it. The ions' response holds only at a minimum. Moving the atoms along the vibration at 49i cm⁻¹ would lower the space group to C2/m, or further, depending on how its components are combined. As calculated, the static permittivity would be 9.48 in the plane of a and b and 5.37 along c, with a mean of 8.11.", "The lowest optical vibration's kinetic energy is 86% O and 14% Mo, and the highest one's 95% O.", "By site, the lowest vibration's kinetic energy is 76% O2, 14% Mo and 10% O1.", "The structure's symmetry forbids piezoelectricity.", "The remaining notes are on the crystal's structure and ground state.", "Another structure of this formula, one from the Materials Project in space group C2, lies 7 meV per atom below the crystal."], "on_the_method": {"known_error": "In our tests against measurements, in r²SCAN, electronic permittivities under 5, in transition metals' compounds, were typically 10% off (4 crystals)."}}, "run_times": {"this_property": ["r²SCAN DFPT Γ-point phonons, permittivity and Born charges with their ground state (12 atoms, 4×4×4 k-mesh, further k-points of its own for the field's response): 31 s on 16 vCPUs (Intel Xeon)."]}}